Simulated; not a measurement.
{"formula": "C11H12N4O", "space_group": "C2/c", "property": "electric field gradients and quadrupole couplings", "method": {"name": "r²SCAN+rVV10", "program": "dft", "known_error": "In our tests on 74 crystals, 83 quadrupole couplings of various elements lay typically 10% from the measured ones, and within 25% four times in five, though small ones can be far off."}, "notes": ["The gradients are for atoms at rest. Vzz is the tensor's principal value of largest size. A coupling is the size of eQVzz/h, for the isotope's tabulated quadrupole moment Q (Stone, IAEA, INDC(NDS)-0833, 2021). A site's number counts its element's sites in the structure's order.", "Our tests had no ²H, and no ¹⁴N in a molecule. Where water or a CH₃, NH₃ or NH₄ group turns, a measured coupling is an average, and can be far smaller.", "The remaining notes are on the crystal's structure and ground state.", "In a crystal of molecules, the gap in r²SCAN+rVV10 was typically 35 to 45% narrower than by G₀W₀ in our tests."], "caution": "Some of these results are doubtful; see the notes after them.", "structure": {"cell": {"a": 14.342, "b": 4.549, "c": 15.879, "beta": 108.52}, "sites": [["C", "4e", 0, -0.0197, 0.25], ["C", "8f", 0.095, 0.2943, 0.0087], ["C", "8f", 0.139, 0.5008, 0.4688], ["C", "8f", 0.2103, 0.363, 0.1437], ["C", "8f", 0.2245, 0.3577, 0.5197], ["C", "8f", 0.2402, 0.0699, 0.39], ["H", "8f", 0.0293, 0.1803, 0.969], ["H", "8f", 0.0483, 0.3957, 0.7062], ["H", "8f", 0.0799, 0.0568, 0.6656], ["H", "8f", 0.1055, 0.4571, 0.3986], ["H", "8f", 0.1743, 0.1695, 0.3455], ["H", "8f", 0.2379, 0.3041, 0.2136], ["O", "4e", 0, 0.2565, 0.25], ["N", "8f", 0.0515, 0.1727, 0.7069], ["N", "8f", 0.129, 0.2241, 0.0947]], "relaxed_in": "r²SCAN+rVV10", "starting_structure": "a measured one from the Crystallography Open Database"}, "values": {"sites": {"C1": {"Vzz_1e21_V_per_m2": 2.96, "asymmetry": 0.08}, "C2": {"Vzz_1e21_V_per_m2": 3.07, "asymmetry": 0.59}, "C3": {"Vzz_1e21_V_per_m2": 3.02, "asymmetry": 0.08}, "C4": {"Vzz_1e21_V_per_m2": 2.93, "asymmetry": 0.58}, "C5": {"Vzz_1e21_V_per_m2": 3.27, "asymmetry": 0.36}, "C6": {"Vzz_1e21_V_per_m2": 2.97, "asymmetry": 0.09}, "H1": {"Vzz_1e21_V_per_m2": 2.8, "asymmetry": 0.08, "isotope": "2H", "quadrupole_coupling_size_MHz": 0.194, "highest_NQR_line_MHz": 0.149}, "H2": {"Vzz_1e21_V_per_m2": 3.31, "asymmetry": 0.18, "isotope": "2H", "quadrupole_coupling_size_MHz": 0.229, "highest_NQR_line_MHz": 0.182}, "H3": {"Vzz_1e21_V_per_m2": 3.02, "asymmetry": 0.18, "isotope": "2H", "quadrupole_coupling_size_MHz": 0.209, "highest_NQR_line_MHz": 0.166}, "H4": {"Vzz_1e21_V_per_m2": 2.8, "asymmetry": 0.08, "isotope": "2H", "quadrupole_coupling_size_MHz": 0.193, "highest_NQR_line_MHz": 0.149}, "H5": {"Vzz_1e21_V_per_m2": 2.81, "asymmetry": 0.07, "isotope": "2H", "quadrupole_coupling_size_MHz": 0.194, "highest_NQR_line_MHz": 0.149}, "H6": {"Vzz_1e21_V_per_m2": 2.8, "asymmetry": 0.08, "isotope": "2H", "quadrupole_coupling_size_MHz": 0.194, "highest_NQR_line_MHz": 0.149}, "O": {"Vzz_1e21_V_per_m2": -12.3, "asymmetry": 0.96, "isotope": "17O", "quadrupole_coupling_size_MHz": 7.59, "highest_NQR_line_MHz": 2.02}, "N1": {"Vzz_1e21_V_per_m2": -7.63, "asymmetry": 0.33, "Vzz_axis": "at 86° to the line to its nearest atom, an H", "isotope": "14N", "quadrupole_coupling_size_MHz": 3.77, "highest_NQR_line_MHz": 3.14}, "N2": {"Vzz_1e21_V_per_m2": -9.22, "asymmetry": 0.32, "Vzz_axis": "at 58° to its shortest bond (to C)", "isotope": "14N", "quadrupole_coupling_size_MHz": 4.56, "highest_NQR_line_MHz": 3.78}}}, "ground_state": {"method": "r²SCAN+rVV10", "program": "dft", "energy_above_hull_meV_per_atom": 155, "magnetic_order": "none"}, "notes_on_the_results": {"notes": ["By Löwdin's projections, N1's p orbital along the axis of Vzz holds 1.70 electrons, and the two across it 1.29 each on average; N2's p orbital along the axis of Vzz holds 1.60 electrons, and the two across it 1.15 each on average. These counts move charge from anions to cations, so they compare only between sites with like neighbours, and to about 0.03 electron. In our tests such counts followed large changes of a gradient, but not always those of about 10%.", "Where the asymmetry is near 1, Vzz's sign and axis say little.", "The remaining notes are on the crystal's structure and ground state.", "Its volume ends 7% smaller than in the measured structure from which it began. The calculation leaves out thermal and zero-point expansion."]}, "run_times": {"this_property": ["r²SCAN+rVV10 single point with electric field gradients (56 atoms, 108 k-points): 20 s on 16 vCPUs (Intel Xeon).", "r²SCAN+rVV10 single point (56 atoms, 108 k-points): 48 s on 16 vCPUs (Intel Xeon).", "Together these used 18 vCPU-minutes."]}}